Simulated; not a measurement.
{"formula": "Ti2AlB2", "space_group": "P4/mbm", "property": "relaxed structure and formation energy", "method": {"name": "r²SCAN", "program": "dft", "known_error": "On alloys and other crystals with few anions or none in our tests, it missed measured formation enthalpies by 0.05 eV per atom and volumes by 1.5% on average. Its competing phases and elements may have used any of our builds. Put on one zero, their energies agreed within 0.13 meV per atom in nine of ten, but about one magnetic run in fifty ended in another state."}, "notes": ["A learned potential took the relaxation's first steps, and DFT finished it. No distortion of lower symmetry was looked for, except any that an order of spins or orbitals brings, so the crystal may be unstable against one.", "The hull is built from a list of measured and predicted phases of these elements, in the same method. Most of those were relaxed by a learned potential and then loosely by DFT, which in a few left the potential's cell as it was.", "In our tests the cohesive energies of 22 transition metals missed by 0.4 eV per atom on average, and a compound carries its elements' errors in proportion.", "The states at the Fermi level are averaged over about 0.1 eV.", "The formation energy is relative to ω-Ti (lower in r²SCAN than its usual form), fcc Al and α-rhombohedral B."], "structure": {"cell": {"a": 5.743, "c": 3.378}, "sites": [["Ti", "4g", 0.1762, 0.6762, 0], ["Al", "2b", 0, 0, 0.5], ["B", "4h", 0.3926, 0.8926, 0.5]], "relaxed_in": "r²SCAN", "before_relaxation": {"source": "a calculated one from the Alexandria database", "space_group": "P4/mbm", "cell": {"a": 5.759, "c": 3.388}, "sites": [["Ti", "4g", 0.1763, 0.6763, 0], ["Al", "2b", 0, 0, 0.5], ["B", "4h", 0.3929, 0.8929, 0.5]]}}, "values": {"formation_energy_eV_per_atom": -0.759, "energy_above_hull_meV_per_atom": 88, "cohesive_energy_eV_per_atom": 5.83, "band_gap_eV": 0.0, "states_at_fermi_level_per_eV_per_atom": 0.32, "unenhanced_sommerfeld_coefficient_mJ_per_K2_per_mol_of_atoms": 0.75, "density_g_per_cm3": 4.3, "volume_Å3_per_atom": 11.14, "magnetic_order": "none", "dimensions_of_bonding": 3, "is_polar": false, "nearest_neighbours_Å": {"B–B": 1.74, "Al–B": 2.34, "Ti–B": 2.38}, "neighbours": {"Ti": "6 B (4 at 2.38 and 2 at 2.44 Å), 4 Al at 2.71 Å and 7 Ti (1 at 2.86, 4 at 2.99 and 2 at 3.38 Å)", "Al": "4 B at 2.34 Å and 8 Ti at 2.71 Å", "B": "1 B at 1.74 Å, 2 Al at 2.34 Å and 6 Ti (4 at 2.38 and 2 at 2.44 Å)"}, "shortest_distances_of_other_pairs_Å": {"Al–Al": 3.38}, "lowest_mixture_of_other_formulas": [{"formula": "TiB2", "space_group": "P6/mmm", "share_of_atoms": 0.6, "formation_energy_eV_per_atom": -1.115, "structure_is_from": "the Materials Project"}, {"formula": "TiAl", "space_group": "P4/mmm", "share_of_atoms": 0.4, "formation_energy_eV_per_atom": -0.444, "structure_is_from": "the Materials Project"}], "energy_above_that_mixture_meV_per_atom": 88}, "notes_on_the_results": {"notes": ["Another structure of this formula, one from Alexandria in space group Cmmm, lies 63 meV per atom below the crystal. That structure has a formation energy of −0.823 eV per atom and 11.3 Å³ per atom, and is listed with 5 atoms in its primitive cell. On its own mesh of k-points, that structure's gap is zero in r²SCAN.", "No lower state came from starting with parallel spins."]}, "run_times": {"relaxation_and_ground_state": ["The learned potential PET-MAD, first guess at the structure, which DFT may not use (10 atoms): 12 s on 4 vCPUs (AMD EPYC).", "r²SCAN single point, 5 runs (10 atoms): from 9 s (300 k-points, light settings) to 19 s (80 k-points, spin-polarised) on 4 vCPUs (Intel Xeon), summing to 70 s.", "r²SCAN relaxation (10 atoms, 350 k-points, 6 steps): 24 s on 4 vCPUs (Intel Xeon).", "r²SCAN single point with band energies (10 atoms, 384 k-points, bands at 190 k-points): 9 s on 16 vCPUs (Intel Xeon).", "Together these used 9.5 vCPU-minutes."]}}